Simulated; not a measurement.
{"material": "amorphous Si₀.₈Ta₀.₂O₁.₈N₀.₂ on 4H-SiC", "family": "amorphous insulators on GaN and silicon carbide", "design": {"channel": "4H-SiC", "host": "Si", "guest": "Ta", "share": 0.2, "nitrogen": 0.1}, "what": "one periodic stack of amorphous Si₀.₈Ta₀.₂O₁.₈N₀.₂ and 4H-SiC(0001), with two interfaces", "formula": "Ta7C120H24N9O72Si148", "method": "Quenched from the melt with the learned potential PET-MAD, and partly relaxed in r²SCAN with the channel's inner planes held. The barriers use this stack's line-up, HSE06 edges for the channel, and dielectric-dependent PBE0 edges for the vibrating glass. The channel is two mirrored halves, whose backs are capped with hydrogen and face each other across a gap.", "check_against_measurements": {"summary": "Barriers for holes were compared with 18 photoemission values from three groups, mostly of simple oxides on GaN. A change of insulator within one group's values was 0.63 eV off, against 1.03 eV for predicting no change, but among the metal oxides alone it was hardly better than predicting no change. Barriers for electrons failed the same check (1.6 eV off, no better than no change), and oxynitrides, the interface's own dipole and the other properties are unchecked.", "properties": {"barrier for holes": {"bar": "missed, with an error in a change of 0.63 eV, where 0.5 was allowed and predicting no change gives 1.03", "least_change_taken_as_resolved": "0.65 eV"}}, "failed": {"barrier for electrons": "an error in a change of 1.63 eV, against a bar of 0.50 and 1.60 for predicting no change"}}, "known_limit": "Against 12 measured cases on GaN and SiC, ten of this method's conduction edges were within about 0.8 eV, as often high as low. MgO's was about 3 eV too low, and that of an oxide of Al and Ti 1.5 eV too high. So a change in the barrier for electrons between insulators was no better than predicting none.", "caveats": ["By our own rule, a cell is partly crystallised if its cations' strongest Bragg peak is over half a perfect crystal's. Glassy ones have 0.15 to 0.4 of it, and some lie between.", "The hybrid's gaps of these glasses can miss those of real films by about 2 eV either way. Silica's is 9.9 eV against a measured 8.9 (Afanas'ev and Stesmans, 2000), and MgO's barriers on GaN are 2.3 eV for holes and 0.1 for electrons, against a measured 1.2 and 2.8 (Supardan and colleagues, 2019)."], "against_photoemission": "This very pair wasn't compared. In the check's SiO₂ on 4H-SiC, the insulator's conduction edge over the channel's valence edge is 0.13 eV above one group's measured value, and the barrier for holes is 0.88 eV above one group's measured value. Nitrogen moves the valence edge, and this design may miss by another amount.", "quench_ps": 13.8, "partly_crystallised": false, "strongest_bragg_peak_of_the_cations": 0.215, "barriers_ev": {"electrons": 1.714, "holes": 2.564}, "r2scan_gap_at_one_k_point_ev": 1.817, "largest_force_left_ev_angstrom": 0.052, "structure_from_learned_potential": {"lattice_angstrom": [[9.228, 5.328, 0.0], [-9.228, 5.328, 0.0], [0.0, 0.0, 46.605]], "sites_fractional": [["Si", 0.006, 0.5044, 0.5913], ["Si", 0.1642, 0.837, 0.5888], ["Si", 0.9977, 0.002, 0.5859], ["Si", 0.1654, 0.3331, 0.5871], ["Si", 0.3339, 0.6691, 0.5858], ["Si", 0.3302, 0.1672, 0.5873], ["Si", 0.5016, 0.5008, 0.5896], ["Si", 0.6604, 0.8333, 0.5899], ["Si", 0.4992, 0.9941, 0.5894], ["Si", 0.6623, 0.3256, 0.5897], ["Si", 0.8355, 0.672, 0.59], ["Si", 0.8345, 0.1673, 0.5866], ["C", 0.1651, 0.6698, 0.575], ["C", 0.333, 0.0005, 0.5757], ["C", 0.1652, 0.1669, 0.5728], ["C", 0.3339, 0.4996, 0.5747], ["C", 0.4997, 0.8335, 0.5732], ["C", 0.5006, 0.3335, 0.5749], ["C", 0.6673, 0.6681, 0.5765], ["C", 0.8287, 0.9975, 0.574], ["C", 0.6655, 0.164, 0.5748], ["C", 0.8329, 0.4997, 0.5782], ["C", 0.9986, 0.8345, 0.5743], ["C", 0.001, 0.3377, 0.5747], ["Si", 0.1658, 0.6671, 0.5343], ["Si", 0.3333, 0.9998, 0.5345], ["Si", 0.1665, 0.1668, 0.5333], ["Si", 0.3336, 0.4995, 0.5341], ["Si", 0.5006, 0.834, 0.5337], ["Si", 0.5004, 0.3335, 0.5344], ["Si", 0.6667, 0.6669, 0.535], ["Si", 0.8317, 0.999, 0.5339], ["Si", 0.6661, 0.166, 0.5343], ["Si", 0.8332, 0.4997, 0.5355], ["Si", 0.9997, 0.8333, 0.5339], ["Si", 0.0004, 0.3349, 0.5342], ["C", 0.1667, 0.5, 0.5206], ["C", 0.3333, 0.8333, 0.5206], ["C", 0.1667, 1.0, 0.5206], ["C", 0.3333, 0.3333, 0.5206], ["C", 0.5, 0.6667, 0.5206], ["C", 0.5, 0.1667, 0.5206], ["C", 0.6667, 0.5, 0.5206], ["C", 0.8333, 0.8333, 0.5206], ["C", 0.6667, 1.0, 0.5206], ["C", 0.8333, 0.3333, 0.5206], ["C", 0.0, 0.6667, 0.5206], ["C", 0.0, 0.1667, 0.5206], ["Si", 0.1667, 0.5, 0.48], ["Si", 0.3333, 0.8333, 0.48], ["Si", 0.1667, 1.0, 0.48], ["Si", 0.3333, 0.3333, 0.48], ["Si", 0.5, 0.6667, 0.48], ["Si", 0.5, 0.1667, 0.48], ["Si", 0.6667, 0.5, 0.48], ["Si", 0.8333, 0.8333, 0.48], ["Si", 0.6667, 1.0, 0.48], ["Si", 0.8333, 0.3333, 0.48], ["Si", 0.0, 0.6667, 0.48], ["Si", 0.0, 0.1667, 0.48], ["C", 0.1667, 0.6667, 0.4664], ["C", 0.3333, 0.0, 0.4664], ["C", 0.1667, 0.1667, 0.4664], ["C", 0.3333, 0.5, 0.4664], ["C", 0.5, 0.8333, 0.4664], ["C", 0.5, 0.3333, 0.4664], ["C", 0.6667, 0.6667, 0.4664], ["C", 0.8333, 0.0, 0.4664], ["C", 0.6667, 0.1667, 0.4664], ["C", 0.8333, 0.5, 0.4664], ["C", 0.0, 0.8333, 0.4664], ["C", 0.0, 0.3333, 0.4664], ["Si", 0.1667, 0.6667, 0.4259], ["Si", 0.3333, 0.0, 0.4259], ["Si", 0.1667, 0.1667, 0.4259], ["Si", 0.3333, 0.5, 0.4259], ["Si", 0.5, 0.8333, 0.4259], ["Si", 0.5, 0.3333, 0.4259], ["Si", 0.6667, 0.6667, 0.4259], ["Si", 0.8333, 0.0, 0.4259], ["Si", 0.6667, 0.1667, 0.4259], ["Si", 0.8333, 0.5, 0.4259], ["Si", 0.0, 0.8333, 0.4259], ["Si", 0.0, 0.3333, 0.4259], ["C", 1.0, 0.5, 0.4125], ["C", 0.1667, 0.8333, 0.4125], ["C", 0.0, 0.0, 0.4125], ["C", 0.1667, 0.3333, 0.4125], ["C", 0.3333, 0.6667, 0.4125], ["C", 0.3333, 0.1667, 0.4125], ["C", 0.5, 0.5, 0.4125], ["C", 0.6667, 0.8333, 0.4125], ["C", 0.5, 1.0, 0.4125], ["C", 0.6667, 0.3333, 0.4125], ["C", 0.8333, 0.6667, 0.4125], ["C", 0.8333, 0.1667, 0.4125], ["Si", 1.0, 0.5, 0.3719], ["Si", 0.1667, 0.8333, 0.3719], ["Si", 0.0, 0.0, 0.3719], ["Si", 0.1667, 0.3333, 0.3719], ["Si", 0.3333, 0.6667, 0.3719], ["Si", 0.3333, 0.1667, 0.3719], ["Si", 0.5, 0.5, 0.3719], ["Si", 0.6667, 0.8333, 0.3719], ["Si", 0.5, 1.0, 0.3719], ["Si", 0.6667, 0.3333, 0.3719], ["Si", 0.8333, 0.6667, 0.3719], ["Si", 0.8333, 0.1667, 0.3719], ["C", 0.1667, 0.6667, 0.3584], ["C", 0.3333, 0.0, 0.3584], ["C", 0.1667, 0.1667, 0.3584], ["C", 0.3333, 0.5, 0.3584], ["C", 0.5, 0.8333, 0.3584], ["C", 0.5, 0.3333, 0.3584], ["C", 0.6667, 0.6667, 0.3584], ["C", 0.8333, 0.0, 0.3584], ["C", 0.6667, 0.1667, 0.3584], ["C", 0.8333, 0.5, 0.3584], ["C", 0.0, 0.8333, 0.3584], ["C", 0.0, 0.3333, 0.3584], ["H", 0.1667, 0.6667, 0.3354], ["H", 0.3333, 0.0, 0.3354], ["H", 0.1667, 0.1667, 0.3354], ["H", 0.3333, 0.5, 0.3354], ["H", 0.5, 0.8333, 0.3354], ["H", 0.5, 0.3333, 0.3354], ["H", 0.6667, 0.6667, 0.3354], ["H", 0.8333, 0.0, 0.3354], ["H", 0.6667, 0.1667, 0.3354], ["H", 0.8333, 0.5, 0.3354], ["H", 0.0, 0.8333, 0.3354], ["H", 0.0, 0.3333, 0.3354], ["Si", 0.0016, 0.5044, 0.0019], ["Si", 0.1693, 0.8361, 0.0003], ["Si", 0.0052, 0.0091, 0.9994], ["Si", 0.1678, 0.3367, 0.0015], ["Si", 0.3281, 0.6696, 0.0022], ["Si", 0.3331, 0.172, 0.9998], ["Si", 0.4994, 0.5145, 0.9981], ["Si", 0.6666, 0.8385, 0.0011], ["Si", 0.4995, 0.0024, 0.0003], ["Si", 0.6732, 0.3389, 0.9982], ["Si", 0.8308, 0.6685, 0.0013], ["Si", 0.8364, 0.1731, 0.0001], ["C", 0.1641, 0.6703, 0.0151], ["C", 0.3347, 0.0055, 0.0132], ["C", 0.1687, 0.1706, 0.0148], ["C", 0.3327, 0.5043, 0.0138], ["C", 0.499, 0.8367, 0.0141], ["C", 0.504, 0.3425, 0.0099], ["C", 0.6662, 0.6716, 0.0141], ["C", 0.8359, 0.0053, 0.0124], ["C", 0.6667, 0.1696, 0.0127], ["C", 0.8334, 0.5032, 0.0141], ["C", 0.0009, 0.838, 0.0119], ["C", 0.0015, 0.3368, 0.0145], ["Si", 0.166, 0.6671, 0.0549], ["Si", 0.3336, 0.0011, 0.054], ["Si", 0.1668, 0.1669, 0.0546], ["Si", 0.3335, 0.5005, 0.0543], ["Si", 0.4999, 0.8341, 0.0544], ["Si", 0.5011, 0.3355, 0.0529], ["Si", 0.6659, 0.6669, 0.0543], ["Si", 0.8341, 0.0012, 0.0538], ["Si", 0.6665, 0.1672, 0.0538], ["Si", 0.8329, 0.5001, 0.0543], ["Si", 0.0004, 0.8344, 0.0536], ["Si", 0.0003, 0.3337, 0.0545], ["C", 0.1667, 0.5, 0.0674], ["C", 0.3333, 0.8333, 0.0674], ["C", 0.1667, 1.0, 0.0674], ["C", 0.3333, 0.3333, 0.0674], ["C", 0.5, 0.6667, 0.0674], ["C", 0.5, 0.1667, 0.0674], ["C", 0.6667, 0.5, 0.0674], ["C", 0.8333, 0.8333, 0.0674], ["C", 0.6667, 1.0, 0.0674], ["C", 0.8333, 0.3333, 0.0674], ["C", 0.0, 0.6667, 0.0674], ["C", 0.0, 0.1667, 0.0674], ["Si", 0.1667, 0.5, 0.1081], ["Si", 0.3333, 0.8333, 0.1081], ["Si", 0.1667, 1.0, 0.1081], ["Si", 0.3333, 0.3333, 0.1081], ["Si", 0.5, 0.6667, 0.1081], ["Si", 0.5, 0.1667, 0.1081], ["Si", 0.6667, 0.5, 0.1081], ["Si", 0.8333, 0.8333, 0.1081], ["Si", 0.6667, 1.0, 0.1081], ["Si", 0.8333, 0.3333, 0.1081], ["Si", 0.0, 0.6667, 0.1081], ["Si", 0.0, 0.1667, 0.1081], ["C", 0.1667, 0.6667, 0.1216], ["C", 0.3333, 0.0, 0.1216], ["C", 0.1667, 0.1667, 0.1216], ["C", 0.3333, 0.5, 0.1216], ["C", 0.5, 0.8333, 0.1216], ["C", 0.5, 0.3333, 0.1216], ["C", 0.6667, 0.6667, 0.1216], ["C", 0.8333, 0.0, 0.1216], ["C", 0.6667, 0.1667, 0.1216], ["C", 0.8333, 0.5, 0.1216], ["C", 0.0, 0.8333, 0.1216], ["C", 0.0, 0.3333, 0.1216], ["Si", 0.1667, 0.6667, 0.1621], ["Si", 0.3333, 0.0, 0.1621], ["Si", 0.1667, 0.1667, 0.1621], ["Si", 0.3333, 0.5, 0.1621], ["Si", 0.5, 0.8333, 0.1621], ["Si", 0.5, 0.3333, 0.1621], ["Si", 0.6667, 0.6667, 0.1621], ["Si", 0.8333, 0.0, 0.1621], ["Si", 0.6667, 0.1667, 0.1621], ["Si", 0.8333, 0.5, 0.1621], ["Si", 0.0, 0.8333, 0.1621], ["Si", 0.0, 0.3333, 0.1621], ["C", 1.0, 0.5, 0.1755], ["C", 0.1667, 0.8333, 0.1755], ["C", 0.0, 0.0, 0.1755], ["C", 0.1667, 0.3333, 0.1755], ["C", 0.3333, 0.6667, 0.1755], ["C", 0.3333, 0.1667, 0.1755], ["C", 0.5, 0.5, 0.1755], ["C", 0.6667, 0.8333, 0.1755], ["C", 0.5, 1.0, 0.1755], ["C", 0.6667, 0.3333, 0.1755], ["C", 0.8333, 0.6667, 0.1755], ["C", 0.8333, 0.1667, 0.1755], ["Si", 1.0, 0.5, 0.2161], ["Si", 0.1667, 0.8333, 0.2161], ["Si", 0.0, 0.0, 0.2161], ["Si", 0.1667, 0.3333, 0.2161], ["Si", 0.3333, 0.6667, 0.2161], ["Si", 0.3333, 0.1667, 0.2161], ["Si", 0.5, 0.5, 0.2161], ["Si", 0.6667, 0.8333, 0.2161], ["Si", 0.5, 1.0, 0.2161], ["Si", 0.6667, 0.3333, 0.2161], ["Si", 0.8333, 0.6667, 0.2161], ["Si", 0.8333, 0.1667, 0.2161], ["C", 0.1667, 0.6667, 0.2296], ["C", 0.3333, 0.0, 0.2296], ["C", 0.1667, 0.1667, 0.2296], ["C", 0.3333, 0.5, 0.2296], ["C", 0.5, 0.8333, 0.2296], ["C", 0.5, 0.3333, 0.2296], ["C", 0.6667, 0.6667, 0.2296], ["C", 0.8333, 0.0, 0.2296], ["C", 0.6667, 0.1667, 0.2296], ["C", 0.8333, 0.5, 0.2296], ["C", 0.0, 0.8333, 0.2296], ["C", 0.0, 0.3333, 0.2296], ["H", 0.1667, 0.6667, 0.2526], ["H", 0.3333, 0.0, 0.2526], ["H", 0.1667, 0.1667, 0.2526], ["H", 0.3333, 0.5, 0.2526], ["H", 0.5, 0.8333, 0.2526], ["H", 0.5, 0.3333, 0.2526], ["H", 0.6667, 0.6667, 0.2526], ["H", 0.8333, 0.0, 0.2526], ["H", 0.6667, 0.1667, 0.2526], ["H", 0.8333, 0.5, 0.2526], ["H", 0.0, 0.8333, 0.2526], ["H", 0.0, 0.3333, 0.2526], ["O", 0.2106, 0.2471, 0.8581], ["Si", 0.1751, 0.1852, 0.9515], ["O", 0.1954, 0.2132, 0.9177], ["O", 0.3524, 0.3661, 0.6697], ["Si", 0.559, 0.7042, 0.9438], ["O", 0.7095, 0.3427, 0.9632], ["O", 0.4949, 0.5549, 0.9636], ["Si", 0.2255, 0.3053, 0.8253], ["O", 0.6365, 0.8274, 0.6245], ["O", 0.1436, 0.845, 0.624], ["O", 0.4958, 0.579, 0.7804], ["O", 0.9084, 0.3761, 0.6742], ["Si", 0.491, 0.5817, 0.8145], ["O", 0.1916, 0.8329, 0.9658], ["Ta", 0.0702, 0.6215, 0.8437], ["N", 0.9696, 0.7832, 0.7273], ["O", 0.8831, 0.7827, 0.7859], ["Si", 0.7068, 0.2194, 0.791], ["O", 0.1498, 0.3395, 0.7113], ["N", 0.1594, 0.3096, 0.6245], ["O", 0.4076, 0.8548, 0.7962], ["O", 0.9875, 0.1999, 0.8878], ["Si", 0.9595, 0.6095, 0.7305], ["Ta", 0.597, 0.1376, 0.8531], ["O", 0.0156, 0.6894, 0.6691], ["N", 0.6113, 0.3109, 0.7985], ["O", 0.7072, 0.1452, 0.8226], ["Si", 0.5676, 0.1405, 0.644], ["O", 0.6458, 0.2894, 0.6246], ["O", 0.0149, 0.0339, 0.7171], ["O", 0.6756, 0.1359, 0.6693], ["Si", 0.9064, 0.2955, 0.8871], ["O", 0.329, 0.4785, 0.8267], ["O", 0.6143, 0.0854, 0.7704], ["O", 0.0054, 0.9065, 0.6689], ["N", 0.9615, 0.1539, 0.6701], ["Ta", 0.4265, 0.0455, 0.7014], ["O", 0.3615, 0.0627, 0.7815], ["O", 0.0766, 0.7503, 0.8696], ["N", 0.481, 0.4766, 0.626], ["O", 0.0321, 0.5208, 0.6262], ["Si", 0.8594, 0.347, 0.9516], ["O", 0.263, 0.888, 0.9103], ["O", 0.8615, 0.1782, 0.7143], ["O", 0.2645, 0.6806, 0.8412], ["O", 0.8747, 0.2997, 0.7834], ["O", 0.6602, 0.8359, 0.9661], ["Si", 0.105, 0.8613, 0.8971], ["Si", 0.3193, 0.3221, 0.636], ["O", 0.1201, 0.3932, 0.7622], ["Si", 0.5136, 0.5147, 0.6626], ["N", 0.5016, 0.9829, 0.6259], ["Si", 0.6792, 0.4381, 0.826], ["Si", 0.8375, 0.2074, 0.6802], ["O", 0.8606, 0.1712, 0.6214], ["O", 0.5355, 0.6721, 0.6706], ["O", 0.1721, 0.323, 0.9664], ["O", 0.9549, 0.5907, 0.7658], ["Si", 0.0561, 0.9129, 0.7021], ["O", 0.312, 0.1734, 0.9647], ["Si", 0.4251, 0.8063, 0.8283], ["Si", 0.0025, 0.7942, 0.6447], ["N", 0.0849, 0.5644, 0.7169], ["Si", 0.6265, 0.4224, 0.7122], ["O", 0.0955, 0.741, 0.8107], ["Si", 0.5136, 0.6097, 0.7461], ["Si", 0.1774, 0.4815, 0.7313], ["O", 0.3191, 0.1801, 0.6223], ["Si", 0.8265, 0.7124, 0.9345], ["Ta", 0.3425, 0.8336, 0.9422], ["O", 0.4217, 0.1269, 0.8373], ["O", 0.8573, 0.7009, 0.6253], ["O", 0.4472, 0.1397, 0.6652], ["O", 0.4512, 0.9001, 0.6824], ["O", 0.3129, 0.6765, 0.9678], ["O", 0.5315, 0.7396, 0.8268], ["O", 0.8465, 0.1988, 0.9651], ["O", 0.9948, 0.0168, 0.6211], ["O", 0.0294, 0.038, 0.9641], ["Si", 0.4404, 0.9737, 0.7706], ["O", 0.6013, 0.5335, 0.828], ["O", 0.4844, 0.9867, 0.9643], ["Ta", 0.872, 0.8885, 0.7527], ["O", 0.0702, 0.2605, 0.8114], ["O", 0.6664, 0.7744, 0.7447], ["O", 0.4644, 0.758, 0.9254], ["O", 0.3426, 0.6809, 0.6202], ["O", 0.8091, 0.6546, 0.9665], ["O", 0.5423, 0.2447, 0.7167], ["Ta", 0.0774, 0.5553, 0.6682], ["Si", 0.4225, 0.1884, 0.8052], ["N", 0.976, 0.7701, 0.9199], ["O", 0.0978, 0.0001, 0.884], ["O", 0.983, 0.4353, 0.8644], ["O", 0.856, 0.5551, 0.8203], ["O", 0.7361, 0.1755, 0.8822], ["O", 0.6785, 0.696, 0.9225], ["O", 0.316, 0.2538, 0.8053], ["O", 0.6271, 0.4819, 0.6797], ["O", 0.2309, 0.9894, 0.703], ["O", 0.7944, 0.4881, 0.7211], ["Si", 0.1195, 0.1628, 0.8861], ["O", 0.4873, 0.9293, 0.8533], ["Ta", 0.4665, 0.7893, 0.6505], ["Si", 0.0139, 0.1807, 0.7051], ["Si", 0.9454, 0.6757, 0.7928], ["O", 0.6693, 0.3527, 0.8552], ["O", 0.9009, 0.3629, 0.9183], ["O", 0.4028, 0.9353, 0.7377], ["O", 0.2737, 0.6347, 0.669], ["Si", 0.9975, 0.2482, 0.7792], ["N", 0.9283, 0.0708, 0.768], ["Si", 0.9972, 0.1602, 0.6352], ["O", 0.9916, 0.4904, 0.9669], ["O", 0.3574, 0.5874, 0.7348], ["O", 0.549, 0.4919, 0.7321]]}, "structure_after_r2scan": {"lattice_angstrom": [[9.228, 5.328, 0.0], [-9.228, 5.328, 0.0], [0.0, 0.0, 46.605]], "sites_fractional": [["Si", 0.006, 0.5007, 0.5904], ["Si", 0.1648, 0.8345, 0.5881], ["Si", 0.9977, 0.9987, 0.5857], ["Si", 0.1647, 0.3295, 0.5872], ["Si", 0.3339, 0.667, 0.5854], ["Si", 0.3303, 0.1647, 0.5871], ["Si", 0.5013, 0.4976, 0.5893], ["Si", 0.6613, 0.8301, 0.5891], ["Si", 0.5001, 0.9915, 0.5889], ["Si", 0.6619, 0.3218, 0.5897], ["Si", 0.8363, 0.6681, 0.5896], ["Si", 0.8346, 0.1644, 0.5866], ["C", 0.1654, 0.6675, 0.5747], ["C", 0.3338, 0.9985, 0.5756], ["C", 0.1652, 0.1643, 0.5728], ["C", 0.3334, 0.4972, 0.5747], ["C", 0.5, 0.8306, 0.5729], ["C", 0.501, 0.331, 0.5749], ["C", 0.6681, 0.6651, 0.5764], ["C", 0.8291, 0.9954, 0.5739], ["C", 0.6664, 0.1619, 0.5746], ["C", 0.8326, 0.4961, 0.5781], ["C", 0.9987, 0.8319, 0.5741], ["C", 0.0008, 0.3343, 0.5745], ["Si", 0.1659, 0.6668, 0.5342], ["Si", 0.3334, 0.9996, 0.5345], ["Si", 0.1665, 0.1663, 0.5333], ["Si", 0.3333, 0.499, 0.5341], ["Si", 0.5006, 0.8336, 0.5335], ["Si", 0.5006, 0.3331, 0.5344], ["Si", 0.6669, 0.6663, 0.5349], ["Si", 0.8316, 0.9985, 0.5338], ["Si", 0.6664, 0.1656, 0.5342], ["Si", 0.8329, 0.4989, 0.5354], ["Si", 0.9996, 0.833, 0.5339], ["Si", 0.0004, 0.3342, 0.5341], ["C", 0.1667, 0.5, 0.5206], ["C", 0.3333, 0.8333, 0.5206], ["C", 0.1667, 1.0, 0.5206], ["C", 0.3333, 0.3333, 0.5206], ["C", 0.5, 0.6667, 0.5206], ["C", 0.5, 0.1667, 0.5206], ["C", 0.6667, 0.5, 0.5206], ["C", 0.8333, 0.8333, 0.5206], ["C", 0.6667, 1.0, 0.5206], ["C", 0.8333, 0.3333, 0.5206], ["C", 0.0, 0.6667, 0.5206], ["C", 0.0, 0.1667, 0.5206], ["Si", 0.1667, 0.5, 0.48], ["Si", 0.3333, 0.8333, 0.48], ["Si", 0.1667, 1.0, 0.48], ["Si", 0.3333, 0.3333, 0.48], ["Si", 0.5, 0.6667, 0.48], ["Si", 0.5, 0.1667, 0.48], ["Si", 0.6667, 0.5, 0.48], ["Si", 0.8333, 0.8333, 0.48], ["Si", 0.6667, 1.0, 0.48], ["Si", 0.8333, 0.3333, 0.48], ["Si", 0.0, 0.6667, 0.48], ["Si", 0.0, 0.1667, 0.48], ["C", 0.1667, 0.6667, 0.4664], ["C", 0.3333, 0.0, 0.4664], ["C", 0.1667, 0.1667, 0.4664], ["C", 0.3333, 0.5, 0.4664], ["C", 0.5, 0.8333, 0.4664], ["C", 0.5, 0.3333, 0.4664], ["C", 0.6667, 0.6667, 0.4664], ["C", 0.8333, 0.0, 0.4664], ["C", 0.6667, 0.1667, 0.4664], ["C", 0.8333, 0.5, 0.4664], ["C", 0.0, 0.8333, 0.4664], ["C", 0.0, 0.3333, 0.4664], ["Si", 0.1667, 0.6667, 0.4259], ["Si", 0.3333, 0.0, 0.4259], ["Si", 0.1667, 0.1667, 0.4259], ["Si", 0.3333, 0.5, 0.4259], ["Si", 0.5, 0.8333, 0.4259], ["Si", 0.5, 0.3333, 0.4259], ["Si", 0.6667, 0.6667, 0.4259], ["Si", 0.8333, 0.0, 0.4259], ["Si", 0.6667, 0.1667, 0.4259], ["Si", 0.8333, 0.5, 0.4259], ["Si", 0.0, 0.8333, 0.4259], ["Si", 0.0, 0.3333, 0.4259], ["C", 1.0, 0.5, 0.4125], ["C", 0.1667, 0.8333, 0.4125], ["C", 0.0, 0.0, 0.4125], ["C", 0.1667, 0.3333, 0.4125], ["C", 0.3333, 0.6667, 0.4125], ["C", 0.3333, 0.1667, 0.4125], ["C", 0.5, 0.5, 0.4125], ["C", 0.6667, 0.8333, 0.4125], ["C", 0.5, 1.0, 0.4125], ["C", 0.6667, 0.3333, 0.4125], ["C", 0.8333, 0.6667, 0.4125], ["C", 0.8333, 0.1667, 0.4125], ["Si", 1.0, 0.5, 0.3719], ["Si", 0.1667, 0.8333, 0.3719], ["Si", 0.0, 0.0, 0.3719], ["Si", 0.1667, 0.3333, 0.3719], ["Si", 0.3333, 0.6667, 0.3719], ["Si", 0.3333, 0.1667, 0.3719], ["Si", 0.5, 0.5, 0.3719], ["Si", 0.6667, 0.8333, 0.3719], ["Si", 0.5, 1.0, 0.3719], ["Si", 0.6667, 0.3333, 0.3719], ["Si", 0.8333, 0.6667, 0.3719], ["Si", 0.8333, 0.1667, 0.3719], ["C", 0.1667, 0.6667, 0.3584], ["C", 0.3333, 0.0, 0.3584], ["C", 0.1667, 0.1667, 0.3584], ["C", 0.3333, 0.5, 0.3584], ["C", 0.5, 0.8333, 0.3584], ["C", 0.5, 0.3333, 0.3584], ["C", 0.6667, 0.6667, 0.3584], ["C", 0.8333, 0.0, 0.3584], ["C", 0.6667, 0.1667, 0.3584], ["C", 0.8333, 0.5, 0.3584], ["C", 0.0, 0.8333, 0.3584], ["C", 0.0, 0.3333, 0.3584], ["H", 0.1667, 0.6667, 0.3354], ["H", 0.3333, 0.0, 0.3354], ["H", 0.1667, 0.1667, 0.3354], ["H", 0.3333, 0.5, 0.3354], ["H", 0.5, 0.8333, 0.3354], ["H", 0.5, 0.3333, 0.3354], ["H", 0.6667, 0.6667, 0.3354], ["H", 0.8333, 0.0, 0.3354], ["H", 0.6667, 0.1667, 0.3354], ["H", 0.8333, 0.5, 0.3354], ["H", 0.0, 0.8333, 0.3354], ["H", 0.0, 0.3333, 0.3354], ["Si", 0.0011, 0.5016, 0.0014], ["Si", 0.1687, 0.8337, 0.0002], ["Si", 0.0049, 0.0057, 0.9993], ["Si", 0.1671, 0.3337, 0.001], ["Si", 0.3273, 0.6664, 0.0019], ["Si", 0.3333, 0.1697, 0.9998], ["Si", 0.4997, 0.5121, 0.998], ["Si", 0.667, 0.8362, 0.0009], ["Si", 0.4989, 0.0, 0.9999], ["Si", 0.6733, 0.3366, 0.9978], ["Si", 0.8313, 0.6673, 0.0011], ["Si", 0.8358, 0.1702, 0.0001], ["C", 0.1636, 0.6676, 0.0149], ["C", 0.3346, 0.0035, 0.0131], ["C", 0.1684, 0.1684, 0.0147], ["C", 0.3322, 0.5015, 0.0136], ["C", 0.4989, 0.8343, 0.0138], ["C", 0.5041, 0.3405, 0.0097], ["C", 0.6665, 0.6697, 0.014], ["C", 0.8358, 0.003, 0.0124], ["C", 0.6661, 0.1673, 0.0126], ["C", 0.8334, 0.5018, 0.0137], ["C", 0.0009, 0.8358, 0.0121], ["C", 0.0015, 0.3347, 0.0143], ["Si", 0.1656, 0.6665, 0.0547], ["Si", 0.3335, 0.0006, 0.0539], ["Si", 0.1667, 0.1666, 0.0544], ["Si", 0.3332, 0.5, 0.0541], ["Si", 0.4998, 0.8336, 0.0542], ["Si", 0.5013, 0.3352, 0.0528], ["Si", 0.6659, 0.6666, 0.0542], ["Si", 0.8341, 0.0008, 0.0537], ["Si", 0.6662, 0.1667, 0.0536], ["Si", 0.8329, 0.4999, 0.0541], ["Si", 0.0004, 0.834, 0.0536], ["Si", 0.0005, 0.3334, 0.0543], ["C", 0.1667, 0.5, 0.0674], ["C", 0.3333, 0.8333, 0.0674], ["C", 0.1667, 1.0, 0.0674], ["C", 0.3333, 0.3333, 0.0674], ["C", 0.5, 0.6667, 0.0674], ["C", 0.5, 0.1667, 0.0674], ["C", 0.6667, 0.5, 0.0674], ["C", 0.8333, 0.8333, 0.0674], ["C", 0.6667, 1.0, 0.0674], ["C", 0.8333, 0.3333, 0.0674], ["C", 0.0, 0.6667, 0.0674], ["C", 0.0, 0.1667, 0.0674], ["Si", 0.1667, 0.5, 0.1081], ["Si", 0.3333, 0.8333, 0.1081], ["Si", 0.1667, 1.0, 0.1081], ["Si", 0.3333, 0.3333, 0.1081], ["Si", 0.5, 0.6667, 0.1081], ["Si", 0.5, 0.1667, 0.1081], ["Si", 0.6667, 0.5, 0.1081], ["Si", 0.8333, 0.8333, 0.1081], ["Si", 0.6667, 1.0, 0.1081], ["Si", 0.8333, 0.3333, 0.1081], ["Si", 0.0, 0.6667, 0.1081], ["Si", 0.0, 0.1667, 0.1081], ["C", 0.1667, 0.6667, 0.1216], ["C", 0.3333, 0.0, 0.1216], ["C", 0.1667, 0.1667, 0.1216], ["C", 0.3333, 0.5, 0.1216], ["C", 0.5, 0.8333, 0.1216], ["C", 0.5, 0.3333, 0.1216], ["C", 0.6667, 0.6667, 0.1216], ["C", 0.8333, 0.0, 0.1216], ["C", 0.6667, 0.1667, 0.1216], ["C", 0.8333, 0.5, 0.1216], ["C", 0.0, 0.8333, 0.1216], ["C", 0.0, 0.3333, 0.1216], ["Si", 0.1667, 0.6667, 0.1621], ["Si", 0.3333, 0.0, 0.1621], ["Si", 0.1667, 0.1667, 0.1621], ["Si", 0.3333, 0.5, 0.1621], ["Si", 0.5, 0.8333, 0.1621], ["Si", 0.5, 0.3333, 0.1621], ["Si", 0.6667, 0.6667, 0.1621], ["Si", 0.8333, 0.0, 0.1621], ["Si", 0.6667, 0.1667, 0.1621], ["Si", 0.8333, 0.5, 0.1621], ["Si", 0.0, 0.8333, 0.1621], ["Si", 0.0, 0.3333, 0.1621], ["C", 1.0, 0.5, 0.1755], ["C", 0.1667, 0.8333, 0.1755], ["C", 0.0, 0.0, 0.1755], ["C", 0.1667, 0.3333, 0.1755], ["C", 0.3333, 0.6667, 0.1755], ["C", 0.3333, 0.1667, 0.1755], ["C", 0.5, 0.5, 0.1755], ["C", 0.6667, 0.8333, 0.1755], ["C", 0.5, 1.0, 0.1755], ["C", 0.6667, 0.3333, 0.1755], ["C", 0.8333, 0.6667, 0.1755], ["C", 0.8333, 0.1667, 0.1755], ["Si", 1.0, 0.5, 0.2161], ["Si", 0.1667, 0.8333, 0.2161], ["Si", 0.0, 0.0, 0.2161], ["Si", 0.1667, 0.3333, 0.2161], ["Si", 0.3333, 0.6667, 0.2161], ["Si", 0.3333, 0.1667, 0.2161], ["Si", 0.5, 0.5, 0.2161], ["Si", 0.6667, 0.8333, 0.2161], ["Si", 0.5, 1.0, 0.2161], ["Si", 0.6667, 0.3333, 0.2161], ["Si", 0.8333, 0.6667, 0.2161], ["Si", 0.8333, 0.1667, 0.2161], ["C", 0.1667, 0.6667, 0.2296], ["C", 0.3333, 0.0, 0.2296], ["C", 0.1667, 0.1667, 0.2296], ["C", 0.3333, 0.5, 0.2296], ["C", 0.5, 0.8333, 0.2296], ["C", 0.5, 0.3333, 0.2296], ["C", 0.6667, 0.6667, 0.2296], ["C", 0.8333, 0.0, 0.2296], ["C", 0.6667, 0.1667, 0.2296], ["C", 0.8333, 0.5, 0.2296], ["C", 0.0, 0.8333, 0.2296], ["C", 0.0, 0.3333, 0.2296], ["H", 0.1667, 0.6667, 0.2526], ["H", 0.3333, 0.0, 0.2526], ["H", 0.1667, 0.1667, 0.2526], ["H", 0.3333, 0.5, 0.2526], ["H", 0.5, 0.8333, 0.2526], ["H", 0.5, 0.3333, 0.2526], ["H", 0.6667, 0.6667, 0.2526], ["H", 0.8333, 0.0, 0.2526], ["H", 0.6667, 0.1667, 0.2526], ["H", 0.8333, 0.5, 0.2526], ["H", 0.0, 0.8333, 0.2526], ["H", 0.0, 0.3333, 0.2526], ["O", 0.2087, 0.2247, 0.8582], ["Si", 0.1752, 0.1783, 0.9516], ["O", 0.1961, 0.2008, 0.9177], ["O", 0.3547, 0.3593, 0.6698], ["Si", 0.5625, 0.7025, 0.9438], ["O", 0.7095, 0.3387, 0.9627], ["O", 0.4966, 0.5528, 0.9635], ["Si", 0.2248, 0.2799, 0.8251], ["O", 0.6376, 0.8202, 0.6239], ["O", 0.1458, 0.8403, 0.6233], ["O", 0.4975, 0.5509, 0.7798], ["O", 0.9141, 0.3628, 0.6734], ["Si", 0.4919, 0.5559, 0.8139], ["O", 0.1902, 0.8296, 0.9655], ["Ta", 0.0709, 0.6009, 0.8431], ["N", 0.97, 0.7602, 0.7267], ["O", 0.8861, 0.7595, 0.7853], ["Si", 0.7058, 0.1935, 0.791], ["O", 0.1467, 0.3129, 0.7117], ["N", 0.1575, 0.3043, 0.6248], ["O", 0.4063, 0.8255, 0.7949], ["O", 0.9871, 0.1845, 0.8881], ["Si", 0.9599, 0.5861, 0.7295], ["Ta", 0.5958, 0.1118, 0.8536], ["O", 0.0298, 0.6809, 0.6684], ["N", 0.6102, 0.2853, 0.798], ["O", 0.7055, 0.1213, 0.823], ["Si", 0.5677, 0.1323, 0.6439], ["O", 0.6428, 0.2814, 0.6245], ["O", 0.0029, 0.0069, 0.7168], ["O", 0.6746, 0.1291, 0.6699], ["Si", 0.9041, 0.2783, 0.8874], ["O", 0.3301, 0.4527, 0.826], ["O", 0.6144, 0.0588, 0.7705], ["O", 0.0014, 0.8881, 0.6688], ["N", 0.9559, 0.1362, 0.6702], ["Ta", 0.4234, 0.0302, 0.7008], ["O", 0.3614, 0.0356, 0.7818], ["O", 0.0847, 0.7394, 0.8674], ["N", 0.4786, 0.4725, 0.6258], ["O", 0.0348, 0.5132, 0.6253], ["Si", 0.8585, 0.3405, 0.9513], ["O", 0.2588, 0.8733, 0.9098], ["O", 0.8576, 0.1611, 0.7145], ["O", 0.2636, 0.6545, 0.84], ["O", 0.8736, 0.2744, 0.7836], ["O", 0.6635, 0.8341, 0.9658], ["Si", 0.1002, 0.8398, 0.896], ["Si", 0.3181, 0.3176, 0.6361], ["O", 0.1189, 0.37, 0.7621], ["Si", 0.5167, 0.5063, 0.6622], ["N", 0.5073, 0.9778, 0.6253], ["Si", 0.6795, 0.4126, 0.8253], ["Si", 0.8366, 0.195, 0.6806], ["O", 0.861, 0.1666, 0.6214], ["O", 0.5454, 0.666, 0.6704], ["O", 0.1707, 0.3164, 0.9659], ["O", 0.9454, 0.5602, 0.7646], ["Si", 0.0526, 0.8919, 0.7018], ["O", 0.3135, 0.17, 0.9647], ["Si", 0.4246, 0.7798, 0.8273], ["Si", 0.0058, 0.7806, 0.6444], ["N", 0.0884, 0.5445, 0.7167], ["Si", 0.629, 0.4053, 0.7106], ["O", 0.0957, 0.7116, 0.8089], ["Si", 0.5144, 0.5868, 0.7457], ["Si", 0.177, 0.4583, 0.7312], ["O", 0.3196, 0.1776, 0.6221], ["Si", 0.8262, 0.7021, 0.9335], ["Ta", 0.341, 0.8273, 0.9425], ["O", 0.4229, 0.1028, 0.8375], ["O", 0.8603, 0.6909, 0.6251], ["O", 0.4423, 0.1242, 0.6649], ["O", 0.4472, 0.8857, 0.6812], ["O", 0.3095, 0.6692, 0.9673], ["O", 0.5321, 0.7143, 0.8257], ["O", 0.8449, 0.1927, 0.9651], ["O", 0.9938, 0.0111, 0.6209], ["O", 0.0296, 0.0307, 0.9639], ["Si", 0.4402, 0.9482, 0.7699], ["O", 0.602, 0.5083, 0.8275], ["O", 0.4836, 0.983, 0.9639], ["Ta", 0.8709, 0.8656, 0.7525], ["O", 0.0704, 0.2359, 0.8111], ["O", 0.6656, 0.7518, 0.7445], ["O", 0.4667, 0.7556, 0.9256], ["O", 0.3426, 0.6806, 0.6199], ["O", 0.815, 0.659, 0.9663], ["O", 0.5428, 0.2285, 0.7157], ["Ta", 0.0839, 0.5402, 0.6666], ["Si", 0.4223, 0.1623, 0.8052], ["N", 0.9632, 0.7327, 0.916], ["O", 0.0905, 0.9807, 0.8851], ["O", 0.9803, 0.4143, 0.864], ["O", 0.8556, 0.5295, 0.8193], ["O", 0.7347, 0.1541, 0.8832], ["O", 0.6794, 0.6916, 0.9222], ["O", 0.3135, 0.225, 0.8055], ["O", 0.6283, 0.4664, 0.6783], ["O", 0.2278, 0.9764, 0.7028], ["O", 0.7975, 0.4672, 0.7183], ["Si", 0.1173, 0.1455, 0.8865], ["O", 0.4872, 0.9033, 0.852], ["Ta", 0.4714, 0.7791, 0.6497], ["Si", 0.0066, 0.1573, 0.7053], ["Si", 0.9437, 0.6486, 0.7916], ["O", 0.6696, 0.3268, 0.8543], ["O", 0.899, 0.3508, 0.918], ["O", 0.4028, 0.9155, 0.7369], ["O", 0.2782, 0.6105, 0.6681], ["Si", 0.9973, 0.2249, 0.7791], ["N", 0.9266, 0.0475, 0.7678], ["Si", 0.9956, 0.1526, 0.6352], ["O", 0.9909, 0.4845, 0.9663], ["O", 0.3576, 0.5618, 0.7346], ["O", 0.5533, 0.4737, 0.7309]]}, "definitions": "The barrier for holes is the channel's valence edge less the insulator's, and that for electrons is the insulator's conduction edge less the channel's. By our own rule, the glass's valence edge passes over one filled level for every 20 anions, which in oxides usually puts it 0.2 to 0.7 eV under the highest, and with nitrogen can put it further. Its conduction edge passes over up to as many empty levels that are spread over fewer than ten atoms.", "run_times": ["r²SCAN and HSE06 on the channel's crystal (8 atoms): 8 s on 16 vCPUs (Intel Xeon).", "melt, quench and vibrations of the glass with PET-MAD, 6 runs (120 atoms): 2,368 to 2,620 s each on 4 vCPUs (AMD EPYC).", "r²SCAN relaxation of the glass in the DFT code, 6 runs (120 atoms): 159 to 442 s each on 16 vCPUs (AMD EPYC, Intel Xeon).", "levels of the glass in the DFT code, once with HSE06 and twice with dielectric-dependent PBE0, 6 runs (120 atoms): 275 to 693 s each on 16 vCPUs (AMD EPYC, Intel Xeon).", "melt and quench of the insulator on the channel with PET-MAD, 10 runs (284 atoms): 1,143 to 1,599 s each on 16 vCPUs (AMD EPYC).", "r²SCAN relaxation of the stack in the DFT code, 10 runs (380 atoms): 215 to 979 s each on 16 vCPUs (Intel Xeon)."]}